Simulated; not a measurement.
{"formula": "K2NaCo(NO2)6", "space_group": "Fm-3", "property": "effective masses", "method": {"name": "r²SCAN+U without spin–orbit coupling or phonons, as the bare bands' conductivity masses, averaged over each edge's carriers at 300 K", "program": "The DFT code and BoltzTraP2 26.3.1"}, "notes": ["The distance to the next band is the least at one k-point, among the states within 0.1 eV of the edge.", "Coordinates of k are in the reciprocal axes of the conventional cell.", "The remaining notes are on the crystal's structure and ground state.", "In a compound of low-spin Fe, Co or Ni without moments, the gap in r²SCAN+U can be too wide as well as too narrow."], "caution": "Some of these results are doubtful; see the notes after them.", "structure": {"cell": {"a": 10.186}, "sites": [["K", "8c", 0.25, 0.25, 0.25], ["Na", "4a", 0, 0, 0], ["Co", "4b", 0.5, 0.5, 0.5], ["N", "24e", 0.3084, 0, 0], ["O", "48h", 0, 0.1047, 0.2474]], "relaxed_in": "r²SCAN+U (U = 2.3 eV on Co)", "starting_structure": "a calculated one from the Materials Cloud three-dimensional crystals database, as copied in the data set Massive Atomic Diversity"}, "values": {"electron_mass_mₑ": 3.5, "electron_density_of_states_mass_mₑ": 9.4, "effective_density_of_conduction_states_at_300_K_per_cm3": 7.3e+20, "conduction_bottom_at": "near k = (0.76, 0, 0)", "distance_to_the_next_conduction_band_eV": 0.0, "hole_mass_mₑ": 3.2, "hole_density_of_states_mass_mₑ": 16, "effective_density_of_valence_states_at_300_K_per_cm3": 1.6e+21, "valence_top_at": "near k = (0.5, 0.43, 0.03)", "distance_to_the_next_valence_band_eV": 0.0}, "ground_state": {"method": "r²SCAN+U", "program": "dft", "energy_above_hull_meV_per_atom": 99, "magnetic_order": "none"}, "notes_on_the_results": {"notes": ["HSE06 puts the conduction bottom at X, so the electrons' masses may differ from these."], "on_the_method": {"known_error": "We have no test on bands as narrow as its electrons' and holes', whose masses depend strongly on the functional and the U, and whose real carriers often hop as small polarons."}}, "run_times": {"this_property": ["r²SCAN+U single point with band energies, 3 runs (22 atoms, 5×5×5 k-mesh): from 12 s (bands at 4 k-points) to 15 s (bands at 18 k-points) on 4 vCPUs, summing to 40 s.", "r²SCAN+U single point with band energies, 4 runs (22 atoms, 5×5×5 k-mesh): from 14 s (bands at 116 k-points) to 21 s (bands at 320 k-points) on 16 vCPUs (AMD EPYC), summing to 71 s.", "BoltzTraP2, band interpolation and Boltzmann transport (22 atoms, 11 bands, 348 irreducible k-points): 16 s on 4 vCPUs (AMD EPYC).", "Together these used 23 vCPU-minutes."]}}